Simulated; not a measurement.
{"formula": "Cs2MgSn3Se8", "space_group": "P2_12_12_1", "property": "orbital make-up of the electronic states", "method": {"name": "r²SCAN+rVV10, with Löwdin's projections of the states", "program": "our DFT code", "known_error": "In our tests on 61 crystals, our DFT code and VASP agreed within 0.05 eV on a centre and 1 point on a share nine times in ten, but another choice of orbitals often changes a share by 10 to 60% of itself, and typically moves a centre by 0.1 eV, or by 0.3 for an early metal's d and 0.7 for a metal's p."}, "notes": ["Our DFT code projects the states on free atoms' orbitals, made orthogonal by Löwdin's method, and our own script averages over energy, so counts and shares are approximate.", "A shell's centre is the mean energy of the middle 80% of its filled states, over all its element's atoms, and its marks are the means around their 10% and 90% points. Its count includes its share of the bonds, so a formally empty shell has one too.", "Energies are from the valence-band top, and states are counted down to −17 eV. A shell may have gaps between its marks, so its centre is a mean and needn't be a level. Weight in a distant band can pull a mark far out, and the centre too.", "The shares of the highest filled and the lowest empty state are means over any states that are degenerate with them. Those within 0.3 eV can differ, since a flatter band nearby can outweigh that state.", "The rest of the states lies in shells that aren't named, such as most elements' outer s, or in no orbital, as between the atoms. Most metals' empty p shells aren't projected on, so their neighbours' counts and shares take in part of that weight.", "The empty d shell of Cs isn't projected on, so the other atoms' shares take in part of that weight.", "These states are calculated without spin–orbit coupling, which would split Cs 5p, Se 4p and Sn 5p.", "The remaining notes are on the crystal's structure and ground state.", "The gap in r²SCAN+rVV10 is typically 20 to 30% too narrow, by our tests."], "values": {"filled_shells": {"Cs 5p": {"electrons_per_atom": 6.0, "centre_eV": -7.65, "lower_mark_eV": -7.9, "upper_mark_eV": -7.6}, "Sn 5s": {"electrons_per_atom": 1.3, "centre_eV": -7.49, "lower_mark_eV": -13.1, "upper_mark_eV": -5.5}, "Sn 5p": {"electrons_per_atom": 2.1, "centre_eV": null, "lower_mark_eV": null, "upper_mark_eV": -1.6}, "Se 4p": {"electrons_per_atom": 4.7, "centre_eV": -1.54, "lower_mark_eV": -4.2, "upper_mark_eV": -0.3}}, "shares_within_0.3_eV_of_the_valence_band_top_percent": {"Se 4p": 95, "Sn 5p": 2, "the rest": 3}, "shares_within_0.3_eV_of_the_conduction_band_bottom_percent": {"Se 4p": 49, "Sn 5s": 30, "Sn 5p": 6, "the rest": 15}, "shares_of_the_highest_filled_state_percent": {"Se 4p": 97, "the rest": 3}, "shares_of_the_lowest_empty_state_percent": {"Se 4p": 46, "Sn 5s": 30, "Sn 5p": 4, "the rest": 19}}, "structure": {"cell": {"a": 7.93, "b": 12.675, "c": 18.502}, "sites": [["Cs", "4a", 0.2426, 0.1835, 0.1545], ["Cs", "4a", 0.2483, 0.8753, 0.0524], ["Mg", "4a", 0.0171, 0.998, 0.3459], ["Sn", "4a", 0.0043, 0.4822, 0.6525], ["Sn", "4a", 0.232, 0.4289, 0.9848], ["Sn", "4a", 0.2392, 0.4443, 0.3209], ["Se", "4a", 0.0104, 0.1166, 0.9529], ["Se", "4a", 0.0144, 0.1114, 0.739], ["Se", "4a", 0.0268, 0.8791, 0.2329], ["Se", "4a", 0.035, 0.8737, 0.4564], ["Se", "4a", 0.2338, 0.6254, 0.1571], ["Se", "4a", 0.2379, 0.6258, 0.9519], ["Se", "4a", 0.2466, 0.8637, 0.85], ["Se", "4a", 0.2483, 0.6416, 0.3548]], "relaxed_in": "r²SCAN+rVV10", "starting_structure": "a measured one from the Crystallography Open Database"}, "ground_state": {"method": "r²SCAN+rVV10", "program": "our DFT code", "energy_above_hull_meV_per_atom": 0, "magnetic_order": "none"}, "notes_on_the_results": {"notes": ["Part of Sn 5p lies far down, among the s bands, which pull its lower mark down to −12.2 eV, and can pull its centre too, which comes out at −4.64 eV, so neither is given as a value.", "The highest energy at which Cs 5p holds most of the states is −7.55 eV, and the next band begins 0.55 eV above that."]}, "run_times": {"this_property": ["Our DFT code, r²SCAN+rVV10 single point with density of states (56 atoms, 36 k-points, 105-point k-mesh for the density of states): 24 min on 16 vCPUs (Intel Xeon)."]}}